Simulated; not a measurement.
{"formula": "Lu5Sn3", "space_group": "P6_3/mcm", "property": "relaxed structure and ground state", "method": {"name": "PBE0", "program": "dft", "in_general": "The crystal is relaxed with density functional theory in a plane-wave PAW code, using PBE0, a hybrid functional with a quarter of exact exchange, with spin. DFT starts from a learned potential's guess (PET-MAD or PET-OMat) where that lies near the starting structure, and from the starting structure too where the guess goes far. A few collinear magnetic orders are tried wherever a moment survives, and the relaxation keeps the starting symmetry unless such an order lowers it. All this is at 0 K, for perfectly ordered crystals, without zero-point energy, spin–orbit coupling, a Hubbard U or long-range dispersion forces. Here r²SCAN relaxes each crystal first and searches its magnetic orders. PBE0 then relaxes it again on a coarser k-mesh, and its energy is corrected to the usual mesh by the change that r²SCAN shows between the two. In HSE06, where we tested it, that leaves an error of about 2 meV per atom in an insulator, and up to 20 in a metal. Where both functionals give a crystal no moments and a gap of over 0.15 eV, and r²SCAN shows that the coarser mesh displaces its structure, that is corrected in the same way."}, "notes": ["PBE0 began from r²SCAN's result, and ran on a coarser k-mesh. Its energy is corrected to the usual mesh by the change that r²SCAN shows between the two, which in a metal leaves it uncertain by 5 to 20 meV per atom."], "structure": {"cell": {"a": 8.753, "c": 6.392}, "sites": [["Lu", "4d", "1/3", "2/3", 0], ["Lu", "6g", 0.2375, 0, 0.25], ["Sn", "6g", 0.6059, 0, 0.25]], "relaxed_in": "PBE0", "starting_structure": "a calculated one from the Materials Project", "before_relaxation": {"space_group": "P6_3/mcm", "cell": {"a": 8.708, "c": 6.368}, "sites": [["Lu", "4d", "1/3", "2/3", 0], ["Lu", "6g", 0.2373, 0, 0.25], ["Sn", "6g", 0.6054, 0, 0.25]]}}, "values": {"volume_Å3_per_atom": 26.51, "density_g_per_cm3": 9.64, "formation_energy_eV_per_atom": -0.76, "band_gap_eV": 0.0, "magnetic_order": "none"}, "notes_on_the_results": {"notes": ["Relaxed Lu₅Sn₃: space group P6_3/mcm, 16 atoms in the primitive cell, 26.51 Å³ per atom, 9.64 g/cm³", "Neighbours: Lu1 has 6 Sn at 3.13 Å and 8 Lu (2 at 3.20 and 6 at 3.77 Å). Lu2 has 5 Sn (2 at 3.01, 1 at 3.22 and 2 at 3.48 Å) and 10 Lu (2 at 3.60, 4 at 3.77 and 4 at 3.81 Å). Sn has 9 Lu at 3.01 to 3.48 Å. The shortest Sn–Sn distance is 3.69 Å.", "Formation energy: −0.760 eV per atom, from hcp Lu (space group P6_3/mmc, ferromagnetic in the lowest state that our search found in PBE0, unlike the real metal) and grey Sn (space group Fd-3m).", "Magnetism: no moments. No lower state with moments came from a search in r²SCAN.", "r²SCAN had relaxed the crystal to 26.14 Å³ per atom.", "Band gap (PBE0): none, so it is a metal."]}, "run_times": {"this_calculation": ["r²SCAN single point, 9 runs (16 atoms): from 9 s (36 k-points) to 43 s (96 k-points, spin-polarised, light settings) on 4 vCPUs (AMD EPYC), summing to 4.1 min.", "r²SCAN single point, 5 runs (spin-polarised, light settings): from 19 s to 57 s (both of those: 16 atoms, 96 k-points) on 16 vCPUs, summing to 3.0 min.", "r²SCAN relaxation (16 atoms, 150 k-points, 5 steps): 20 s on 16 vCPUs (AMD EPYC).", "PBE0 relaxation (16 atoms, 36 k-points, 4 steps): 5.4 min on 32 vCPUs (AMD EPYC).", "Together these used 4.0 vCPU-hours."]}}